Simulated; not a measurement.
{"formula": "Ba10SrCa6", "space_group": "C2/m", "property": "magnetic moments under pressure", "method": {"name": "r²SCAN, from cells of slightly less and more volume with the shape and atoms relaxed, at 0 K", "program": "dft", "known_error": "In our tests of r²SCAN on three strongly magnetic metals, the net moment's fall with pressure was within 12% of the measured one in two of them, but three times too small in YFe₂, and in 29 crystals whose d ln m/d ln V was 1 or more, another meta-GGA found no magnetic order in half, and typically differed by a factor of two in the rest."}, "caution": "Some of these results are doubtful; see the notes after them.", "values": {"log_moment_slope_with_log_volume": 0.05, "hydrostatic_bulk_modulus_GPa": 9.9}, "structure": {"cell": {"a": 11.521, "b": 20.741, "c": 8.324, "beta": 92.37}, "sites": [["Ba", "4g", 0, 0.3355, 0], ["Ba", "4h", 0, 0.3305, 0.5], ["Ba", "4i", 0.3046, 0, 0.3326], ["Ba", "8j", 0.1518, 0.149, 0.6659], ["Sr", "2a", 0, 0, 0], ["Ca", "4i", 0.3563, 0, 0.8409], ["Ca", "8j", 0.1726, 0.1762, 0.1551]], "relaxed_in": "r²SCAN", "starting_structure": "a calculated one from the Alexandria database"}, "ground_state": {"method": "r²SCAN", "program": "dft", "energy_above_hull_meV_per_atom": 51, "magnetic_order": "antiferromagnetic"}, "notes_on_the_results": {"notes": ["With 2% less and more volume (steps of 0.02 in ln V), and the shape and atoms relaxed, in the same magnetic order, the pressure changes by +0.20 and −0.19 GPa, which is a bulk modulus of 9.9 GPa. Each 1% of volume changes a by 0.33%, b by 0.33% and c by 0.35%, and the angles too.", "The integral of the spin density's size, which is 0.59 μB per atom, changes by −0.11% when squeezed and by +0.11% when stretched, so d ln m/d ln V is 0.05.", "Its elastic constants didn't settle whether the structure is mechanically stable, and these results are for it with its symmetry kept.", "The remaining notes are on the crystal's structure and ground state.", "The crystal's relaxation began in space group P-31m with 17 atoms in the primitive cell, and didn't keep that symmetry.", "DFT often gives a metal weak moments that the real one lacks, so this one's may not be real."]}, "run_times": {"this_property": ["r²SCAN relaxation in a fixed cell, 9 runs (34 atoms, 48 k-points, spin-polarised): from 2.7 min (3 steps) to 17 min (5 steps) on 16 vCPUs, summing to 65 min."]}}